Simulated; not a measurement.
{"formula": "U2Co2In", "space_group": "P4/mbm", "property": "plasma frequency and Fermi velocity", "method": {"name": "r²SCAN", "program": "The DFT code and BoltzTraP2 26.3.1", "known_error": "In our tests on 28 metals, its plasma frequencies missed the measured ones by 13% in the median and were mostly too high, most of all in the magnets Fe and FeSn, at 1.7 and 2.6 times the measured."}, "notes": ["BoltzTraP2 interpolated the bands from 1848 irreducible k-points. The sums over the Fermi surface are at 300 K, without spin–orbit coupling. The plasma frequency is Drude's, unscreened. All electrons are taken to have one mean free path λ, which isn't calculated. Correlations that make electrons heavier are left out.", "In reality an actinide's 5f bands are much changed by spin–orbit coupling and by correlation, which are left out, so these figures are only a rough guide wherever those bands reach the Fermi level.", "These are the figures of the magnetic order that is given, and can change much with that order.", "The remaining notes are on the crystal's structure and ground state.", "r²SCAN puts the magnetic metals Cr, Fe and Co too low in energy beside many of their compounds, so one that has been made can seem unstable, most of all where that element is among its competing phases.", "A partly filled 5f shell has several states in r²SCAN, and a calculation can end in one that is up to 0.1 eV per atom above the lowest, with another gap and another ranking of the magnetic orders. In our tests, r²SCAN's volumes for metals with moments on uranium ran from 4% too small to 7% too large.", "DFT can miss strong correlation in the 5f bands of uranium, so the real states at the Fermi level may be quite different.", "r²SCAN can give a metal moments that are too large, or that the real one lacks, and can choose the wrong order."], "caution": "The crystal's structure or ground state is in some doubt; see the notes after the results.", "values": {"plasma_frequency_eV": 3.06, "rms_fermi_velocity_1e5_m_per_s": 2.41, "resistivity_times_mean_free_path_1e-16_ohm_m2": 15.0, "lowest_plasma_frequency_eV": 2.94, "highest_plasma_frequency_eV": 3.28, "resistivity_times_mean_free_path_along_best_axis_1e-16_ohm_m2": 12.7, "resistivity_times_mean_free_path_along_worst_axis_1e-16_ohm_m2": 16.6, "spin_polarisation_of_current_percent": -46}, "structure": {"cell": {"a": 7.436, "c": 3.39}, "sites": [["U", "4g", 0.1625, 0.6625, 0], ["Co", "4h", 0.3615, 0.8615, 0.5], ["In", "2b", 0, 0, 0.5]], "relaxed_in": "r²SCAN", "starting_structure": "a calculated one from the Materials Project"}, "ground_state": {"method": "r²SCAN", "program": "dft", "energy_above_hull_meV_per_atom": 97, "magnetic_order": "ferrimagnetic"}, "notes_on_the_results": {"notes": ["The plasma frequency is 2.94 eV in the ab plane and 3.28 along c, with a root mean square of 3.06.", "The resistivity times λ is 16.6 × 10⁻¹⁶ Ω m² in the ab plane and 12.7 along c, with a harmonic mean of 15.0.", "The mean plasma frequency is 1.60 eV for the majority spin and 2.61 eV for the minority spin, which add in squares. In these sums the two spins have 0.79 and 0.37 states per eV and atom, with root-mean-square velocities of 1.52 and 3.65 × 10⁵ m/s. With one relaxation time, the current's spin polarisation is 46%, in favour of the minority spin.", "The remaining notes are on the crystal's structure and ground state.", "The ground state's moments on uranium are the spins alone, without the orbital moments that spin–orbit coupling brings. The real moments on uranium, and their order, may be quite different, and in many such metals they vanish."]}, "run_times": {"this_property": ["r²SCAN single point with band energies, 13 runs (10 atoms, 450 k-points, spin-polarised): from 59 s (bands at 120 k-points) to 1.9 min (bands at 462 k-points) on 16 vCPUs (AMD EPYC), summing to 20 min.", "BoltzTraP2, band interpolation and Boltzmann transport, 5 runs (10 atoms): from 5 s (23 bands, 54 irreducible k-points) to 30 s (24 bands, 1,848 irreducible k-points) on 4 vCPUs (AMD EPYC), summing to 58 s.", "Together these used 5.3 vCPU-hours."]}}